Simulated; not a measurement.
{"formula": "Ba(OH)I", "space_group": "Pnma", "property": "point defect", "of": {"defect": "La on Ba's site"}, "method": {"name": "HSE06 supercell at one k-point, with the atoms held where r²SCAN+rVV10 left them after a search in PBEsol, and corrected for its size", "program": "VASP 6.6.1, with our DFT code for the band gap and the permittivities, and pydefect 0.10.1 for the correction"}, "notes": ["Charges from +1 to −1 were calculated, in a supercell of 64 atoms whose images lie 12.0 Å apart. There, at one mean-value k-point, away from Γ, VASP relaxed 14 defect structures with PBEsol, and then, with r²SCAN+rVV10, the best at each charge that the defect held. A relaxation stops, often at its first step in the second functional, once it is predicted to gain under 4 meV more in the first or 8 meV in the second, and that gain is counted. One that runs out of steps may have up to 50 meV left. The size correction (after Kumagai and Oba) uses a static permittivity of 7.2 to 9.9 by axis.", "Where La has a partly filled d or f shell, its levels are less sure, since its structures and spins come from semilocal functionals, and a hybrid too can misplace such a shell.", "This La has its usual valence at a charge of +1, so at −1 the last electrons may be trapped on the host's atoms beside it. Only the nearest neighbours are listed, so longer bonds may be left out.", "The remaining notes are on the crystal's structure and ground state.", "The gap in r²SCAN+rVV10 is typically 20 to 30% too narrow, by our tests.", "With spin–orbit coupling a gap in r²SCAN+rVV10 is usually too narrow, so it needn't be nearer the real one than the gap without."], "caution": "Some of these results are doubtful; see the notes after them.", "structure": {"cell": {"a": 7.981, "b": 4.481, "c": 11.002}, "sites": [["Ba", "4c", 0.1884, 0.25, 0.0813], ["O", "4c", 0.3676, 0.25, 0.4646], ["H", "4c", 0.285, 0.25, 0.4005], ["I", "4c", 0.4695, 0.25, 0.8195]], "relaxed_in": "r²SCAN+rVV10", "starting_structure": "a calculated one from the Materials Project"}, "values": {"host_band_gap_eV": 5.27, "stable_charges": null, "transition_levels": [{"charges": "+1/-1", "above_valence_band_eV": null, "below_conduction_band_eV": null}]}, "ground_state": {"method": "r²SCAN+rVV10", "program": "our DFT code", "energy_above_hull_meV_per_atom": 0, "magnetic_order": "none"}, "notes_on_the_results": {"notes": ["VASP then ran HSE06 on three of the defect's structures and on the perfect cell, with the atoms held. Those are the states that were stable in r²SCAN or might become so, with any other spin that lay lowest in PBEsol but that neither of the two could hold, and the hybrid hasn't tested any other charge. The valence-band top is the perfect cell's highest level, moved by r²SCAN's step from its k-point to the true top, and the gap of 5.3 eV is HSE06's by our DFT code. These values leave out spin–orbit coupling, which narrows the ground state's gap by 0.28 eV.", "The study in r²SCAN has these doubts. At a charge of 0 the electron settles on La, whose empty 4f levels r²SCAN puts too low, so that charge's energy and levels aren't settled. Whether a charge more negative than 0 is stable isn't known, since that turns on an energy that this method can't give. The hybrid ran only on its structures, so a level beside a charge of 0 isn't settled here either.", "As the Fermi level rises through the gap, the defect's charge seems to go from +1 to −1. (+1/−1) isn't settled: at a charge of 0, the study in r²SCAN, with self-interaction taken out, traps its electron, and the hybrid binds it less than that study does, and by under 0.6 eV if at all, on a structure from that study. Whatever that state's energy, the charges +1 and −1 cross 4.17 eV above the valence-band top and 1.10 eV below the conduction-band bottom, so the donor level is at least that deep. The charge of −1 may not be stable at all, since the state at a charge of 0 may lie lower.", "Counting from the valence-band top, the study from r²SCAN+rVV10's energies, in the same gap, has (+1/0) at 3.50 eV; (0/−1) unsettled at 4.67 eV. That study's energy at a charge of 0 isn't plain r²SCAN's, whose self-interaction tends to spread a carrier. The trapped electron's energy is taken from its orbital, as calculated in the same structure without that carrier. Not all of that study's levels are settled.", "At a charge of +1, it has 3 O at 2.35 Å, 2 H at 2.82 Å and 3 I at 3.52 Å, where Ba had 3 O at 2.62 Å, 2 H at 3.00 Å and 3 I at 3.66 Å. At a charge of −1, it has 3 O at 2.06 to 2.59 Å, 2 H at 2.35 to 3.02 Å and 1 I at 3.38 Å, where Ba had 3 O at 2.62 Å, 2 H at 3.00 Å and 3 I at 3.66 Å (of which 2 I are now 4.34 Å away), and lies 0.8 Å off the site, and one H atom has moved 1.3 Å off its site.", "With self-interaction taken out, the study in r²SCAN traps an electron 1.77 eV from the conduction-band bottom, at a charge of 0. Methods can differ by half an eV or more on such a carrier, even on one structure.", "These further numbers aren't settled. A state at a charge of 0 isn't counted, since a carrier is bound less than in r²SCAN with its self-interaction taken out. If it is counted, then by HSE06's own states, at +1, 0 and −1, the metastable (+1/0) lies 0.40 eV below the conduction-band bottom.", "HSE06 often makes so wide a gap too narrow, by a few tenths of an eV or, in the widest, by over 2 eV, so levels may lie further from one edge or both than is given, and one just inside the true gap may be missed."], "on_the_method": {"known_error": "Twenty donors' levels were 0.13 eV from measured ones on average, but the eight deeper than 0.1 eV were 0.3 off and the worst 1.2."}}, "run_times": {"this_property": ["Our DFT code, r²SCAN single point, 2 runs (16 atoms): 10 s (30 k-points) and 23 s (108 k-points) on 4 vCPUs (AMD EPYC).", "Our DFT code, r²SCAN single point with band energies (16 atoms, 30 k-points, bands at 66 k-points): 23 s on 16 vCPUs (Intel Xeon).", "Our DFT code, r²SCAN single point with band energies, 2 runs (16 atoms, 30 k-points): 13 s (bands at 6 k-points) and 14 s (bands at 9 k-points) on 4 vCPUs (AMD EPYC).", "Our DFT code, HSE06 single point with band energies (16 atoms, 20 k-points, bands at 2 k-points): 66 s on 16 vCPUs (AMD EPYC).", "Our DFT code, r²SCAN single point with band energies (16 atoms, 72 k-points, bands at 4 k-points): 18 s on 4 vCPUs (Intel Xeon).", "Our DFT code, r²SCAN DFPT Γ-point phonons, permittivity and Born charges with their ground state (16 atoms, 30 k-points, further k-points of its own for the field's response): 44 s on 16 vCPUs (AMD EPYC).", "pydefect, finite-size charge corrections, 21 runs: 2 to 4 s each on 4 vCPUs, summing to 54 s.", "Its runs, timed or not, include those on the perfect crystal, and the semilocal search for the defect's structures."]}}